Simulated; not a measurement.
{"material": "amorphous Si₄₃Se₅₇", "family": "selector and phase-change alloys", "design": {"base": "Se", "second": "Si", "second_percent": 43, "third": null, "third_percent": 0, "fourth": null, "fourth_percent": 0}, "nominal_atomic_percent": {"Se": 57.0, "Si": 43.0}, "method": "One cell of this glass, which learned potentials quenched from the melt and DFT then relaxed. One cell's values scatter about the glass's. The melts were cooled under a load, which was chosen to bring six trial glasses near their measured densities. So fast a quench leaves more disorder than a real glass has, and the composition may really crystallise or unmix. VASP then calculated the cells in r²SCAN+rVV10 at one k-point, without spin. A cell counts as relaxed if no force is over 0.15 eV/Å. A learned potential proposes how the ions follow a strain or a field, and directions in which it slides are pinned. That can leave one cell's modulus a fifth too high. The moduli are Voigt's averages, an upper bound. Neighbours are counted within 0.4 Å of the sum of their covalent radii but not across four-membered rings, and their means are over the atoms. The mean bond length averages each kind of bond's median. The formation energy is from the elements' crystals and molecules, whose runs had their own cutoff and k-meshes, with no correction. The electrons' responses are plain r²SCAN's. The spectrum is of independent electrons on a finer mesh, with the empty bands raised by HSE06's shift. Tauc's line is fitted where α is 100,000 to 400,000 per cm. The index is at 1550 nm, from that spectrum alone. The index leaves out the defects' absorption, below the Tauc gap or under 0.25 eV in r²SCAN. A nearly gapless cell's index can be a fifth from the others'.", "check_against_measurements": {"summary": "Against measurements on chalcogenide films and glasses, this method's mean error, and its root-mean-square error in a change, were: density 3% low and 4% (32 cases, and 1 with no value); Young's modulus 14% low and 20% (32 cases); index 7% high and 11% (18 cases); dielectric constant κ 4% high and 24% (8 cases, and 2 with no value); Tauc gap 22% low and 29% (27 cases). Over amorphous materials of all sorts, they were 1% high and 2% for 50 bond lengths, and 1% high and 13% for 53 coordination numbers. Between like materials the Tauc gap did no better than predicting no change. There were too few cases to judge dielectric constant κ. No formation energy or thermal conductivity was compared.", "properties": {"density": {"bar": "met", "least_change_taken_as_resolved": "10%"}, "Young's modulus": {"bar": "missed, with an error in a change of 20%, against a bar of 13% and 44% for predicting no change", "least_change_taken_as_resolved": "22%"}, "refractive index": {"bar": "missed, with an error in a change of 11%, against a bar of 3.5% and 22% for predicting no change", "least_change_taken_as_resolved": "13%"}, "mean bond length": {"bar": "missed, with an error in a change of 2.7% among films, against a bar of 2% and 22% for predicting no change", "least_change_taken_as_resolved": "4%"}, "mean coordination number": {"bar": "missed, with an error in a change of 13% (15% among films), against a bar of 10% and 69% for predicting no change", "least_change_taken_as_resolved": "17%"}}, "failed": {"Tauc gap, between like materials": "an error in a change of 29%, against a bar of 9% and 24% for predicting no change"}}, "atoms_in_the_cell": {"Se": 57, "Si": 43}, "density_g_per_cm3": 3.174, "youngs_modulus_gpa": 19.292, "mean_coordination": 2.86, "mean_bond_length_angstrom": 2.309, "formation_energy_ev_per_atom": -0.309, "static_dielectric_constant": 6.43, "refractive_index": 2.277, "tauc_gap_ev": 2.286, "bulk_modulus_gpa": 14.703, "shear_modulus_gpa": 7.528, "electronic_dielectric_constant": 5.098, "hse06_gap_between_levels_at_gamma_ev": 1.524, "failures": [], "structure_from_the_learned_potential": {"cubic_cell_side_angstrom": 14.322, "positions_angstrom": {"Se": [[3.71, 4.86, 9.861], [12.534, 9.646, 7.159], [2.122, 0.395, 4.17], [9.354, 5.388, 3.236], [7.49, 11.446, 9.355], [7.813, 1.431, 11.201], [6.483, 3.388, 7.564], [7.575, 14.212, 7.52], [6.264, 12.755, 13.542], [8.642, 2.196, 0.64], [0.699, 12.67, 1.4], [1.27, 11.666, 6.029], [10.062, 8.914, 2.48], [12.292, 0.252, 5.052], [6.771, 9.49, 1.004], [6.281, 6.486, 5.613], [13.371, 12.537, 8.789], [3.763, 0.967, 7.094], [4.514, 11.808, 6.972], [12.073, 6.07, 0.522], [4.311, 1.299, 11.11], [0.868, 2.839, 0.125], [1.441, 9.641, 9.236], [11.787, 13.773, 0.185], [8.78, 5.158, 10.075], [6.236, 1.215, 4.439], [8.669, 6.737, 14.286], [2.676, 12.838, 9.784], [0.473, 5.246, 11.725], [12.592, 3.618, 3.143], [13.924, 9.044, 1.384], [11.717, 7.149, 5.01], [3.737, 0.425, 0.706], [2.908, 5.668, 0.267], [11.403, 2.777, 11.465], [0.972, 6.088, 3.593], [3.192, 10.532, 0.331], [2.849, 8.172, 11.932], [9.394, 11.021, 13.419], [0.109, 3.13, 6.253], [13.774, 6.29, 8.237], [6.012, 6.242, 12.438], [11.389, 7.498, 11.484], [1.0, 1.561, 9.107], [14.299, 0.07, 12.03], [7.516, 10.677, 5.606], [5.9, 4.402, 2.43], [10.779, 13.441, 10.741], [2.971, 4.81, 6.548], [8.059, 12.659, 2.282], [9.249, 8.197, 8.214], [4.024, 7.894, 2.807], [7.956, 8.703, 11.431], [12.51, 11.329, 3.684], [5.442, 8.154, 9.031], [12.943, 10.984, 12.642], [10.812, 3.604, 6.176]], "Si": [[4.533, 3.975, 0.7], [1.389, 7.4, 8.708], [9.716, 4.271, 11.98], [0.213, 10.824, 2.729], [0.615, 13.775, 9.894], [9.638, 0.41, 13.914], [2.721, 2.535, 3.56], [7.931, 3.025, 12.9], [9.994, 1.009, 11.719], [4.236, 7.215, 13.438], [5.262, 4.481, 5.97], [1.121, 7.774, 5.194], [1.624, 10.001, 4.449], [9.42, 7.336, 10.325], [10.55, 6.124, 13.129], [11.424, 11.345, 14.317], [0.091, 10.75, 7.755], [11.938, 10.049, 1.91], [4.987, 7.979, 6.807], [1.982, 4.113, 12.952], [2.641, 13.511, 2.284], [13.424, 7.642, 6.415], [2.751, 7.15, 6.79], [12.491, 2.365, 5.102], [8.376, 12.844, 0.02], [4.975, 3.086, 4.088], [11.268, 4.956, 4.446], [10.19, 6.776, 1.644], [5.735, 4.034, 13.015], [1.401, 4.143, 4.741], [5.285, 10.048, 5.712], [3.091, 0.72, 9.268], [6.747, 12.059, 7.295], [2.852, 2.432, 1.236], [2.181, 6.373, 10.649], [4.075, 11.632, 2.188], [3.907, 3.467, 11.653], [3.893, 9.962, 3.823], [7.474, 9.177, 9.275], [4.617, 8.817, 0.8], [6.225, 11.706, 1.279], [5.993, 1.307, 6.71], [12.456, 13.156, 12.276]]}}, "structure_relaxed_by_dft": {"cubic_cell_side_angstrom": 14.402, "positions_angstrom": {"Se": [[3.807, 5.067, 9.92], [12.57, 9.667, 7.128], [2.086, 0.533, 4.086], [9.739, 5.022, 3.183], [7.531, 11.592, 9.33], [7.927, 1.219, 11.447], [6.467, 3.425, 7.503], [7.398, 14.355, 7.491], [6.512, 13.048, 13.89], [8.111, 2.245, 0.683], [0.796, 12.808, 1.52], [1.131, 11.757, 5.987], [10.588, 8.588, 2.697], [12.798, 0.02, 5.237], [6.839, 9.583, 1.19], [6.325, 6.574, 5.647], [13.438, 12.615, 8.822], [3.6, 1.088, 7.066], [4.448, 11.883, 6.938], [12.141, 5.886, 0.32], [4.405, 1.492, 10.948], [0.869, 2.922, 14.365], [1.351, 9.805, 9.308], [12.158, 13.179, 0.152], [8.6, 5.172, 10.167], [6.016, 1.349, 4.363], [8.723, 6.761, 0.149], [2.804, 12.969, 9.706], [0.522, 5.509, 11.716], [13.113, 3.522, 3.296], [14.282, 9.057, 1.202], [11.744, 6.903, 5.376], [3.789, 0.54, 0.665], [2.915, 5.776, 0.186], [11.275, 2.827, 11.662], [0.878, 6.266, 3.555], [3.387, 10.801, 0.289], [2.976, 8.384, 11.983], [9.277, 11.179, 13.67], [0.236, 3.229, 6.381], [13.991, 6.429, 8.382], [6.076, 6.307, 12.579], [11.271, 7.408, 11.551], [0.863, 1.512, 9.368], [0.278, 13.741, 12.238], [7.48, 10.774, 5.629], [5.734, 4.657, 2.474], [10.978, 13.722, 10.968], [2.993, 4.979, 6.591], [8.206, 12.719, 2.55], [9.22, 8.221, 8.285], [3.847, 8.062, 2.728], [7.917, 8.837, 11.475], [12.542, 11.3, 3.33], [5.424, 8.339, 8.991], [12.621, 10.592, 12.15], [10.926, 3.227, 6.095]], "Si": [[4.52, 4.067, 0.665], [1.521, 7.593, 8.729], [9.531, 4.218, 12.071], [0.264, 10.841, 2.621], [0.675, 13.706, 10.013], [10.054, 0.772, 0.335], [2.571, 2.693, 3.481], [7.776, 2.924, 12.982], [10.076, 0.936, 12.348], [4.302, 7.361, 13.514], [5.19, 4.622, 6.016], [1.123, 7.862, 5.222], [1.58, 10.09, 4.441], [9.296, 7.331, 10.399], [10.433, 6.037, 13.19], [11.469, 11.01, 14.102], [0.018, 10.834, 7.754], [12.158, 9.822, 1.616], [5.02, 8.107, 6.759], [1.969, 4.257, 12.91], [2.765, 13.671, 2.282], [13.552, 7.669, 6.519], [2.807, 7.263, 6.778], [12.827, 2.113, 5.373], [8.708, 13.202, 0.301], [4.814, 3.288, 4.093], [11.519, 4.776, 4.583], [10.409, 6.599, 1.643], [5.697, 4.079, 13.039], [0.789, 4.082, 4.361], [5.259, 10.161, 5.658], [3.015, 0.808, 9.263], [6.675, 12.167, 7.295], [2.824, 2.516, 1.156], [2.296, 6.595, 10.697], [4.223, 11.811, 2.221], [3.884, 3.588, 11.636], [3.849, 10.107, 3.795], [7.484, 9.314, 9.307], [4.692, 8.996, 0.807], [6.427, 11.879, 1.436], [5.836, 1.386, 6.652], [12.591, 12.866, 12.332]]}}, "run_times": ["melt and quench on a learned NEP in LAMMPS, and an anneal on PET-MAD-S 1.6, 6 runs (100 atoms): 705 to 1,610 s each on 4 vCPUs (AMD EPYC, Intel Xeon).", "r²SCAN+rVV10 relaxation in VASP, 6 runs (100 atoms): 962 to 4,978 s each on 16 vCPUs (AMD EPYC, Intel Xeon).", "r²SCAN response to a field in VASP, 4 runs (100 atoms): 1,030 to 2,375 s each on 16 vCPUs (AMD EPYC).", "r²SCAN+rVV10 force constants in VASP, with no result, 2 runs: 266 to 444 s each on 16 vCPUs (AMD EPYC).", "r²SCAN+rVV10 elastic constants in VASP, 6 runs (100 atoms): 718 to 2,112 s each on 16 vCPUs (AMD EPYC, Intel Xeon).", "HSE06 levels in VASP, 4 runs (100 atoms): 116 to 367 s each on 16 vCPUs (AMD EPYC, Intel Xeon).", "r²SCAN optical spectrum in VASP, 4 runs (100 atoms): 440 to 597 s each on 16 vCPUs (AMD EPYC).", "r²SCAN+rVV10 force constants in VASP, 2 runs (100 atoms): 423 to 638 s each on 16 vCPUs (AMD EPYC, Intel Xeon)."]}